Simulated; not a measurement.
{"formula": "Hf(HPO4)2·H2O", "space_group": "P2_1/c", "property": "electric field gradients and quadrupole couplings", "method": {"name": "r²SCAN+rVV10", "program": "dft", "known_error": "In our tests on 74 crystals, 83 quadrupole couplings of various elements lay typically 10% from the measured ones, and within 25% four times in five, though small ones can be far off."}, "notes": ["The gradients are for atoms at rest. Vzz is the tensor's principal value of largest size. A coupling is the size of eQVzz/h, for the isotope's tabulated quadrupole moment Q (Stone, IAEA, INDC(NDS)-0833, 2021). A site's number counts its element's sites in the structure's order.", "Spin–orbit coupling is left out, which can move the gradients at and beside Hf. In our tests it moved some heavy elements' by next to nothing, and Bi's in Bi₂Se₃ by over half.", "Our tests had no ²H. Where water or a CH₃, NH₃ or NH₄ group turns, a measured coupling is an average, and can be far smaller.", "The remaining notes are on the crystal's structure and ground state.", "The gap in r²SCAN+rVV10 is typically 20 to 30% too narrow, by our tests."], "caution": "Some of these results are doubtful; see the notes after them.", "values": {"sites": {"Hf": {"Vzz_1e21_V_per_m2": -1.71, "asymmetry": 0.71, "isotope": "177Hf", "quadrupole_coupling_size_MHz": 139, "highest_NQR_line_MHz": 28.2}, "H1": {"Vzz_1e21_V_per_m2": 3.32, "asymmetry": 0.11, "isotope": "2H", "quadrupole_coupling_size_MHz": 0.229, "highest_NQR_line_MHz": 0.179}, "H2": {"Vzz_1e21_V_per_m2": 3.84, "asymmetry": 0.12, "isotope": "2H", "quadrupole_coupling_size_MHz": 0.265, "highest_NQR_line_MHz": 0.207}, "H3": {"Vzz_1e21_V_per_m2": 4.05, "asymmetry": 0.11, "isotope": "2H", "quadrupole_coupling_size_MHz": 0.28, "highest_NQR_line_MHz": 0.218}, "H4": {"Vzz_1e21_V_per_m2": 2.84, "asymmetry": 0.13, "isotope": "2H", "quadrupole_coupling_size_MHz": 0.196, "highest_NQR_line_MHz": 0.153}, "P1": {"Vzz_1e21_V_per_m2": 1.63, "asymmetry": 0.16}, "P2": {"Vzz_1e21_V_per_m2": 0.87, "asymmetry": 0.42}, "O1": {"Vzz_1e21_V_per_m2": 8.99, "asymmetry": 0.08, "Vzz_axis": "towards a neighbouring P", "isotope": "17O", "quadrupole_coupling_size_MHz": 5.56, "highest_NQR_line_MHz": 1.67}, "O2": {"Vzz_1e21_V_per_m2": 12.3, "asymmetry": 0.89, "Vzz_axis": "at 30° to the line to its nearest atom, an H", "isotope": "17O", "quadrupole_coupling_size_MHz": 7.63, "highest_NQR_line_MHz": 2.06}, "O3": {"Vzz_1e21_V_per_m2": 9.16, "asymmetry": 0.07, "Vzz_axis": "towards a neighbouring P", "isotope": "17O", "quadrupole_coupling_size_MHz": 5.67, "highest_NQR_line_MHz": 1.7}, "O4": {"Vzz_1e21_V_per_m2": 9.16, "asymmetry": 0.02, "Vzz_axis": "towards a neighbouring P", "isotope": "17O", "quadrupole_coupling_size_MHz": 5.67, "highest_NQR_line_MHz": 1.7}, "O5": {"Vzz_1e21_V_per_m2": -13.8, "asymmetry": 0.82, "Vzz_axis": "at 89° to the line to its nearest atom, an H", "isotope": "17O", "quadrupole_coupling_size_MHz": 8.56, "highest_NQR_line_MHz": 2.33}, "O6": {"Vzz_1e21_V_per_m2": 9.13, "asymmetry": 0.11, "Vzz_axis": "towards a neighbouring P", "isotope": "17O", "quadrupole_coupling_size_MHz": 5.65, "highest_NQR_line_MHz": 1.69}, "O7": {"Vzz_1e21_V_per_m2": 8.99, "asymmetry": 0.05, "Vzz_axis": "towards a neighbouring P", "isotope": "17O", "quadrupole_coupling_size_MHz": 5.57, "highest_NQR_line_MHz": 1.67}, "O8": {"Vzz_1e21_V_per_m2": 9.01, "asymmetry": 0.2, "Vzz_axis": "towards a neighbouring P", "isotope": "17O", "quadrupole_coupling_size_MHz": 5.58, "highest_NQR_line_MHz": 1.66}, "O9": {"Vzz_1e21_V_per_m2": 12.2, "asymmetry": 0.82, "Vzz_axis": "at 32° to the line to its nearest atom, an H", "isotope": "17O", "quadrupole_coupling_size_MHz": 7.52, "highest_NQR_line_MHz": 2.05}}}, "structure": {"cell": {"a": 8.872, "b": 5.125, "c": 16.065, "beta": 111.76}, "sites": [["Hf", "4e", 0.2412, 0.2498, 0.4892], ["H", "4e", 0.16, 0.1012, 0.2437], ["H", "4e", 0.2073, 0.6189, 0.2508], ["H", "4e", 0.3251, 0.77, 0.3305], ["H", "4e", 0.4286, 0.7416, 0.7302], ["P", "4e", -0.0057, 0.7502, 0.3845], ["P", "4e", 0.4779, 0.757, 0.6074], ["O", "4e", 0.0476, 0.0296, 0.9112], ["O", "4e", 0.0933, 0.2416, 0.7207], ["O", "4e", 0.1243, 0.1554, 0.5737], ["O", "4e", 0.138, 0.5642, 0.9068], ["O", "4e", 0.2719, 0.722, 0.7658], ["O", "4e", 0.3336, 0.5785, 0.5622], ["O", "4e", 0.3704, 0.1668, 0.908], ["O", "4e", 0.437, 0.0377, 0.5737], ["O", "4e", 0.4769, 0.2459, 0.7893]], "relaxed_in": "r²SCAN+rVV10", "starting_structure": "a calculated one from the Materials Project"}, "ground_state": {"method": "r²SCAN+rVV10", "program": "dft", "energy_above_hull_meV_per_atom": 0, "magnetic_order": "none"}, "notes_on_the_results": {"notes": ["By Löwdin's projections, O2's p orbital along the axis of Vzz holds 1.46 electrons, and the two across it 1.80 each on average; O5's p orbital along the axis of Vzz holds 1.90 electrons, and the two across it 1.56 each on average; O9's p orbital along the axis of Vzz holds 1.46 electrons, and the two across it 1.80 each on average. These counts move charge from anions to cations, so they compare only between sites with like neighbours, and to about 0.03 electron. In our tests such counts followed large changes of a gradient, but not always those of about 10%.", "Where the asymmetry is near 1, Vzz's sign and axis say little."]}, "run_times": {"this_property": ["r²SCAN+rVV10 single point with electric field gradients (64 atoms, 60 k-points): 35 s on 16 vCPUs (AMD EPYC).", "r²SCAN+rVV10 single point (64 atoms, 60 k-points): 42 s on 16 vCPUs (AMD EPYC).", "Together these used 21 vCPU-minutes."]}}